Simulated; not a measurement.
{"series": "Crystals of M(C8H8F6NO2)2 (C8H8F6NO2 is COCCN=C(C=C([O-])C(F)(F)F)C(F)(F)F)", "what_changes": "the metal M, or the crystal's form", "about": "These values are gathered from the members' own records, and the series may have further members that aren't given here. A pair of members is compared in the methods that have both. The methods disagree on it if two put it in opposite orders, each by more than any stated margin, and it's otherwise too close to tell if one is within that margin. Signs are counted likewise. A percentage is null where the mean size is within the margin. Agreement between methods doesn't show that they're right.", "quantities": [{"quantity": "the static energy of sublimation, in kJ/mol", "methods_and_checks": ["Plane-wave PAW DFT in VASP 6.6.1, at 520 eV, without spin–orbit coupling. rev-vdW-DF2 relaxed the crystal, with its cell and in its starting symmetry unless a mode at Γ proved clearly unstable, and the free molecule. r²SCAN-D4, r²SCAN+rVV10 and, in all but the dearest crystals, PBE0-D4 are single points on those structures. The compound is taken to stay this crystal and to evaporate whole: melting, other crystal forms, the loss of a ligand and decomposition weren't calculated, so a value doesn't show that it can be sublimed. In a check against measurements, rev-vdW-DF2 met our marks for enthalpies and temperatures, but missed our mark for changes between like compounds. They're mostly halides, carbonyls, cyclopentadienyls and β-diketonates, with no amide or alkoxide. Some vibrations, single points and gases' shapes were redone after its first scores. On 69 measured crystals the enthalpy's mean error was 13% in rev-vdW-DF2, 13% in r²SCAN-D4, 19% in r²SCAN+rVV10 and 11% in PBE0-D4, with biases of +8%, +3%, +17% and +3%. Part of that is the measurements', as two of one compound differ by 13% on average, in the 39 that have several. In rev-vdW-DF2 the change between 92 like pairs was off by 14 kJ/mol (81% of its mean size), with the right sign in 40 of the 53 changes of 10 kJ/mol or more. On 29, the kelvins at which a measured pressure is reached were off by 8%, 12%, 8% and 12%, in that order of methods, and the pressures by a mean 1.0, 1.6, 1.0 and 1.7 powers of ten. For the 16 metal-organics, hypothetical packings included, log10 of the calculated pressure over the measured one averaged +1.2, +1.9, +0.1 and +2.4, and 9 M(acac)3's entropies of sublimation were 12 to 20% too high, which r²SCAN+rVV10's high enthalpies offset. Hypothetical packings were off by 24% in 25 enthalpies and 15% in 6 temperatures, in rev-vdW-DF2. The worst temperature, ZrBr4's, was off by -44%."], "members": [{"member": "Pd(C8H8F6NO2)2 in P-1, COD 7204520", "rev-vdW-DF2": 139.7, "r²SCAN-D4": 134.6, "r²SCAN+rVV10": 165.2, "PBE0-D4": 117.4}, {"member": "Pt(C8H8F6NO2)2 in P-1, hypothetical, packed as its analogue in COD 7204520", "note": "Free Pt(C8H8F6NO2)2 has 1 mode under 15 cm⁻¹ in size. Unless it's only a group's turning, such a mode swings too far in the harmonic model, and each may overstate the pressure two to four times.", "rev-vdW-DF2": 142.2, "r²SCAN-D4": 136.9, "r²SCAN+rVV10": 168.9, "PBE0-D4": 118.7}], "agreement": {"margin": 2.0, "all methods": {"on_each_member's_sign": {"agree": 2, "disagree": 0}, "on_each_pair's_order": {"agree": 0, "disagree": 0, "too_close_to_tell": 1}}, "r²SCAN-D4 against rev-vdW-DF2": {"on_each_member's_sign": {"agree": 2, "disagree": 0}, "on_each_pair's_order": {"agree": 1, "disagree": 0}, "mean_difference": -5.2, "mean_absolute_difference_as_percent_of_the_mean_size": 3.7, "mean_absolute_difference_in_changes_between_members_as_percent_of_their_mean_size": 8.0}, "r²SCAN+rVV10 against rev-vdW-DF2": {"on_each_member's_sign": {"agree": 2, "disagree": 0}, "on_each_pair's_order": {"agree": 1, "disagree": 0}, "mean_difference": 26.1, "mean_absolute_difference_as_percent_of_the_mean_size": 18.5, "mean_absolute_difference_in_changes_between_members_as_percent_of_their_mean_size": 48.0}, "PBE0-D4 against rev-vdW-DF2": {"on_each_member's_sign": {"agree": 2, "disagree": 0}, "on_each_pair's_order": {"agree": 0, "disagree": 0, "too_close_to_tell": 1}, "mean_difference": -22.9, "mean_absolute_difference_as_percent_of_the_mean_size": 16.2, "mean_absolute_difference_in_changes_between_members_as_percent_of_their_mean_size": 48.0}}}, {"quantity": "the temperature at which the crystal's vapour pressure is 133 Pa, in K", "methods_and_checks": ["Plane-wave PAW DFT in VASP 6.6.1, at 520 eV, without spin–orbit coupling. rev-vdW-DF2 relaxed the crystal, with its cell and in its starting symmetry unless a mode at Γ proved clearly unstable, and the free molecule. r²SCAN-D4, r²SCAN+rVV10 and, in all but the dearest crystals, PBE0-D4 are single points on those structures. The compound is taken to stay this crystal and to evaporate whole: melting, other crystal forms, the loss of a ligand and decomposition weren't calculated, so a value doesn't show that it can be sublimed. Every method shares rev-vdW-DF2's harmonic vibrations. The crystal has no thermal expansion or disorder, which overstates the entropy of sublimation and the pressure. The gas is ideal, with one conformer and any mirror image. Above its melting point the real pressure is the liquid's, which is lower. In a check against measurements, rev-vdW-DF2 met our marks for enthalpies and temperatures, but missed our mark for changes between like compounds. They're mostly halides, carbonyls, cyclopentadienyls and β-diketonates, with no amide or alkoxide. Some vibrations, single points and gases' shapes were redone after its first scores. On 69 measured crystals the enthalpy's mean error was 13% in rev-vdW-DF2, 13% in r²SCAN-D4, 19% in r²SCAN+rVV10 and 11% in PBE0-D4, with biases of +8%, +3%, +17% and +3%. Part of that is the measurements', as two of one compound differ by 13% on average, in the 39 that have several. In rev-vdW-DF2 the change between 92 like pairs was off by 14 kJ/mol (81% of its mean size), with the right sign in 40 of the 53 changes of 10 kJ/mol or more. On 29, the kelvins at which a measured pressure is reached were off by 8%, 12%, 8% and 12%, in that order of methods, and the pressures by a mean 1.0, 1.6, 1.0 and 1.7 powers of ten. For the 16 metal-organics, hypothetical packings included, log10 of the calculated pressure over the measured one averaged +1.2, +1.9, +0.1 and +2.4, and 9 M(acac)3's entropies of sublimation were 12 to 20% too high, which r²SCAN+rVV10's high enthalpies offset. Hypothetical packings were off by 24% in 25 enthalpies and 15% in 6 temperatures, in rev-vdW-DF2. The worst temperature, ZrBr4's, was off by -44%."], "members": [{"member": "Pd(C8H8F6NO2)2 in P-1, COD 7204520", "rev-vdW-DF2": 418.0, "r²SCAN-D4": 402.0, "r²SCAN+rVV10": 499.0, "PBE0-D4": 348.0}, {"member": "Pt(C8H8F6NO2)2 in P-1, hypothetical, packed as its analogue in COD 7204520", "note": "Free Pt(C8H8F6NO2)2 has 1 mode under 15 cm⁻¹ in size. Unless it's only a group's turning, such a mode swings too far in the harmonic model, and each may overstate the pressure two to four times.", "rev-vdW-DF2": 410.0, "r²SCAN-D4": 394.0, "r²SCAN+rVV10": 491.0, "PBE0-D4": 339.0}], "agreement": {"margin": 5.0, "all methods": {"on_each_member's_sign": {"agree": 2, "disagree": 0}, "on_each_pair's_order": {"agree": 1, "disagree": 0}}, "r²SCAN-D4 against rev-vdW-DF2": {"on_each_member's_sign": {"agree": 2, "disagree": 0}, "on_each_pair's_order": {"agree": 1, "disagree": 0}, "mean_difference": -16.0, "mean_absolute_difference_as_percent_of_the_mean_size": 3.9, "mean_absolute_difference_in_changes_between_members_as_percent_of_their_mean_size": 0.0}, "r²SCAN+rVV10 against rev-vdW-DF2": {"on_each_member's_sign": {"agree": 2, "disagree": 0}, "on_each_pair's_order": {"agree": 1, "disagree": 0}, "mean_difference": 81.0, "mean_absolute_difference_as_percent_of_the_mean_size": 19.6, "mean_absolute_difference_in_changes_between_members_as_percent_of_their_mean_size": 0.0}, "PBE0-D4 against rev-vdW-DF2": {"on_each_member's_sign": {"agree": 2, "disagree": 0}, "on_each_pair's_order": {"agree": 1, "disagree": 0}, "mean_difference": -70.5, "mean_absolute_difference_as_percent_of_the_mean_size": 17.0, "mean_absolute_difference_in_changes_between_members_as_percent_of_their_mean_size": 12.5}}}]}